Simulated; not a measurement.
{"formula": "CuSnAsS4", "space_group": "Imma", "property": "Seebeck coefficient against doping and temperature", "of": {"carriers": "electrons"}, "method": {"name": "Boltzmann equation at a constant relaxation time, on HSE06's bands with spin–orbit coupling, as our own script fitted them to its levels and r²SCAN's", "program": "The DFT code and BoltzTraP2 26.3.1", "known_error": "In our tests on 16 doped crystals with gaps under 1 eV in r²SCAN, it missed 66 measured coefficients by 20 μV/K in the median, and nine in ten by under 70."}, "notes": ["BoltzTraP2 interpolated the bands from 408 k-points that symmetry leaves distinct, and misses further points near the edges by about 2 meV.", "Each mass is that of one parabolic band with as many electrons and the same conductivity or Seebeck coefficient. Those are of the electrons alone, and count the undoped crystal's own among them.", "The values without an axis are for grains of all orientations side by side.", "While one sign of carrier conducts, the coefficient depends on how the relaxation time changes with energy, and not on its length. The second set of values has scattering in proportion to the density of states, which in doped crystals missed measurements by more, nearly always falling short, and sometimes had the wrong sign.", "Doping only moves the Fermi level in the static crystal's bands, which is crude at 10²¹ per cm³. Phonon drag and polarons are left out, and whether the crystal can be so doped or so heated isn't calculated.", "The remaining notes are on the crystal's structure and ground state.", "r²SCAN puts Cu's and Ag's filled d levels too high, so such a compound's gap is typically 0.6 to 1.1 eV too narrow, and can close."], "caution": "Some of these results are doubtful; see the notes after them.", "structure": {"cell": {"a": 7.319, "b": 7.501, "c": 10.314}, "sites": [["Cu", "4e", 0, 0.25, 0.634], ["Sn", "4a", 0, 0, 0], ["As", "4c", 0.25, 0.25, 0.25], ["S", "8h", 0, 0.0071, 0.2481], ["S", "8i", 0.2452, 0.25, 0.9989]], "relaxed_in": "r²SCAN", "starting_structure": "a calculated one from the Alexandria database"}, "values": {"net_doping_per_cm3": [1e+18, 1e+19, 1e+20, 1e+21], "seebeck_coefficient_microvolt_per_K": {"300 K": [-320, -169, -88, null], "600 K": [-476, -299, -149, null], "900 K": [-242, -348, -193, null]}, "seebeck_coefficient_with_scattering_by_density_of_states_microvolt_per_K": {"300 K": [-230, -54, -46, null], "600 K": [-351, -167, -75, null], "900 K": [-340, -245, -113, null]}, "seebeck_coefficient_by_axis_microvolt_per_K": {"a": {"300 K": [-312, -158, -83, null], "600 K": [-460, -287, -144, null], "900 K": [-179, -334, -189, null]}, "b": {"300 K": [-305, -160, -99, null], "600 K": [-477, -307, -159, null], "900 K": [-175, -350, -202, null]}, "c": {"300 K": [-345, -187, -84, null], "600 K": [-491, -305, -146, null], "900 K": [-380, -360, -190, null]}}, "conductivity_over_relaxation_time_1e18_per_ohm_m_s": {"300 K": [0.11, 0.92, 6.6, null], "600 K": [0.08, 0.75, 6.5, null], "900 K": [0.23, 0.72, 6.4, null]}, "conductivity_over_relaxation_time_by_axis_1e18_per_ohm_m_s": {"a": {"300 K": [0.14, 1.1, 6.9, null], "600 K": [0.09, 0.83, 6.7, null], "900 K": [0.26, 0.77, 6.5, null]}, "b": {"300 K": [0.093, 0.71, 5.5, null], "600 K": [0.065, 0.61, 5.6, null], "900 K": [0.21, 0.61, 5.6, null]}, "c": {"300 K": [0.1, 0.97, 7.6, null], "600 K": [0.086, 0.82, 7.3, null], "900 K": [0.22, 0.79, 7.0, null]}}, "undoped_seebeck_coefficient_microvolt_per_K": {"600 K": -224, "900 K": -160}, "undoped_seebeck_coefficient_with_scattering_by_density_of_states_microvolt_per_K": {"600 K": -515, "900 K": -351}, "undoped_seebeck_coefficient_by_axis_microvolt_per_K": {"a": {"600 K": -112, "900 K": -85}, "b": {"600 K": -102, "900 K": -76}, "c": {"600 K": -518, "900 K": -347}}, "undoped_conductivity_over_relaxation_time_1e18_per_ohm_m_s": {"600 K": 0.013, "900 K": 0.21}, "undoped_conductivity_over_relaxation_time_by_axis_1e18_per_ohm_m_s": {"a": {"600 K": 0.016, "900 K": 0.24}, "b": {"600 K": 0.012, "900 K": 0.19}, "c": {"600 K": 0.011, "900 K": 0.18}}, "undoped_carriers_of_each_sign_per_cm3": {"600 K": 1.2e+17, "900 K": 2.1e+18}, "fermi_level_above_the_conduction_band_bottom_eV": {"300 K": [-0.03, 0.05, 0.17, null], "600 K": [-0.14, -0.01, 0.15, null], "900 K": [-0.2, -0.09, 0.12, null]}, "conductivity_mass_in_electron_masses": {"300 K": [0.25, 0.31, 0.42, null], "600 K": [0.36, 0.37, 0.43, null], "900 K": [0.41, 0.41, 0.44, null]}, "seebeck_mass_in_electron_masses": {"300 K": [0.26, 0.34, 0.67, null], "600 K": [0.47, 0.51, 0.65, null], "900 K": [0.58, 0.59, 0.65, null]}, "highest_power_factor_over_relaxation_time_1e10_W_per_m_K2_s": {"300 K": 5.1, "600 K": 15, "900 K": 26}, "doping_at_that_power_factor_per_cm3": {"300 K": 9e+19, "600 K": 2e+20, "900 K": 2e+20}, "seebeck_coefficient_at_that_power_factor_microvolt_per_K": {"300 K": -91, "600 K": -123, "900 K": -138}, "with_a_coefficient_of_at_least_100_microvolt_per_K": {"highest_power_factor_over_relaxation_time_1e10_W_per_m_K2_s": {"300 K": 5.1}, "doping_at_that_power_factor_per_cm3": {"300 K": 7e+19}, "seebeck_coefficient_at_that_power_factor_microvolt_per_K": {"300 K": -101}}, "gap_of_these_bands_eV": 0.66}, "ground_state": {"method": "r²SCAN", "program": "dft", "energy_above_hull_meV_per_atom": 60, "magnetic_order": "none"}, "notes_on_the_results": {"notes": ["The bands are r²SCAN's, corrected by a fit to HSE06's own levels at 36 k-points. Near the edges the fit misses a point that is left out of it by about 4 meV, on average.", "The bands have a gap of 0.66 eV, against a gap of 0.29 eV in r²SCAN with spin–orbit coupling. HSE06 was made self-consistent on a thin k-mesh, which can widen a narrow gap by about 0.05 eV.", "Within 0.3 eV of their bottom, the conduction bands have minima at Γ (one valley).", "The undoped crystal's own electrons and holes change the coefficient by 10 μV/K or more up to 10¹⁹ per cm³ at 900 K, and the second set's often at heavier doping and lower temperature too. Those values hang on the gap, and on giving electrons and holes the same relaxation time.", "The undoped values hang on the gap, and the coefficient above all on the assumption that electrons and holes have the same relaxation time. At 300 K the gap is too wide for the sums to give them.", "A null Seebeck coefficient at one doping is where the Fermi level would lie over 0.5 eV beyond the gap, which wasn't calculated.", "The highest power factor is sought among the dopings of 10¹⁷ to 10²¹ per cm³ that give the coefficient the carriers' own sign, and leave the Fermi level within 0.5 eV of the gap. At 300 K its coefficient is under 100 μV/K in size, so the carriers' own conduction of heat would leave a poor thermoelectric."]}, "run_times": {"this_property": ["r²SCAN+SOC single point with band energies, 10 runs (14 atoms, 4×4×4 k-mesh): from 14 s (bands at 12 k-points) to 50 s (bands at 53 k-points) on 16 vCPUs, summing to 5.1 min.", "Gaussian-process model of a hybrid's correction to the bands, 3 runs: 1 s each on 4 vCPUs (AMD EPYC), summing to 3 s.", "HSE06+SOC single point with band energies, 2 runs (14 atoms, 16 k-points, light settings): 2.1 min (bands at 12 k-points) and 4.1 min (bands at 18 k-points) on 16 vCPUs.", "BoltzTraP2, band interpolation and Boltzmann transport (14 atoms, 8 bands, 408 irreducible k-points): 11 s on 4 vCPUs (AMD EPYC).", "BoltzTraP2, band interpolation and search for valleys (14 atoms, 8 bands, 408 irreducible k-points): 8 s on 4 vCPUs (AMD EPYC).", "Together these used 3.0 vCPU-hours."]}}